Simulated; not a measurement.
{"formula": "MgMnTiS4", "space_group": "Imma", "property": "band gap", "method": {"name": "HSE06, without phonons or spin–orbit coupling", "program": "dft", "known_error": "In our tests HSE06 left no gap in two magnets that are measured to have one of about 1 eV or more."}, "notes": ["The calculation keeps the crystal's symmetry, so it could miss a gap that needs orbitals or charges to order, or atoms to pair.", "The remaining notes are on the crystal's structure and ground state.", "Without a U, r²SCAN can turn an insulating sulfide or selenide with moments into a metal, as r²SCAN did GaV₄S₈ in our tests, though most such metals had no gap in HSE06 either.", "r²SCAN can give a metal moments that are too large, or that the real one lacks, and can choose the wrong order."], "caution": "The crystal's structure or ground state is in some doubt; see the notes after the results.", "values": {"band_gap_eV": 0.0}, "structure": {"cell": {"a": 7.204, "b": 7.275, "c": 10.691}, "sites": [["Mg", "4e", 0, 0.25, 0.6147], ["Mn", "4a", 0, 0, 0], ["Ti", "4c", 0.25, 0.25, 0.25], ["S", "8h", 0, 0.0188, 0.247], ["S", "8i", 0.2317, 0.25, 0.0208]], "relaxed_in": "r²SCAN", "starting_structure": "a calculated one from the Materials Project"}, "ground_state": {"method": "r²SCAN", "program": "dft", "energy_above_hull_meV_per_atom": 67, "band_gap_eV": 0.0, "magnetic_order": "ferromagnetic", "kind_of_order_is_decided_in_this_method": false}, "notes_on_the_results": {"notes": ["The valence and conduction bands overlap, by at least 0.10 eV.", "It isn't counted as a half-metal in HSE06: the minority spin has a gap of 1.47 eV, but the Fermi level lies at or beyond its upper edge.", "The remaining notes are on the crystal's structure and ground state.", "The magnetic order is undecided, since the lowest states are too close to rank with confidence."]}, "run_times": {"this_property": ["HSE06 single point with band energies (14 atoms, 4×4×4 k-mesh, bands at 8 k-points, spin-polarised): 6.8 min on 16 vCPUs (AMD EPYC).", "HSE06 single point with band energies (14 atoms, 4×4×4 k-mesh, bands at 8 k-points, spin-polarised): 8.2 min on 32 vCPUs (AMD EPYC).", "PBEsol+U single point, 3 runs (14 atoms, 2×2×2 k-mesh, spin-polarised): 11 to 13 s each on 4 vCPUs (AMD EPYC), summing to 35 s.", "PBEsol+U search for the lowest filling of the orbitals (14 atoms, 2×2×2 k-mesh, spin-polarised, light settings): 2.2 min on 4 vCPUs (AMD EPYC).", "PBEsol+U single point, 3 runs (14 atoms, 2×2×2 k-mesh, spin-polarised): 11 to 13 s each on 4 vCPUs (AMD EPYC), summing to 37 s.", "Together these used 6.4 vCPU-hours."]}}